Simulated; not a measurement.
{"formula": "C8H6BrNS", "space_group": "P2_12_12_1", "property": "relaxed structure and formation energy", "method": {"name": "r²SCAN+rVV10", "program": "dft", "known_error": "On molecular and organic crystals with hydrogen in our tests, none with a Hubbard U, it put 14 formation energies 0.1 eV per atom below their measured enthalpies, and made volumes 5% too small, on average. Its competing phases and elements may have used any of our builds. Put on one zero, their energies agreed within 0.13 meV per atom in nine of ten, but about one magnetic run in fifty ended in another state."}, "notes": ["The hull is built from a list of measured and predicted phases of these elements, in the same method. Most of those were relaxed by a learned potential and then loosely by DFT, which in a few left the potential's cell as it was.", "The formation energy leaves out zero-point energy, which matters with so much hydrogen.", "The cohesive energy is relative to free atoms, and not to free molecules.", "An organic compound can lie far above the hull and still keep, since its bonds change only over high barriers.", "The groups are judged by their atoms' distances, and leave out bonds to metals.", "A label such as C1 counts that element's sites, in the structure's order.", "The formation energy is relative to graphite, H₂ molecules, N₂ molecules, orthorhombic S₈ and solid Br₂.", "Our list of phases has no other structure of this formula, so none was compared.", "In a crystal of molecules, the gap in r²SCAN+rVV10 was typically 35 to 45% narrower than by G₀W₀ in our tests."], "structure": {"cell": {"a": 6.102, "b": 7.013, "c": 19.161}, "sites": [["C", "4a", 0.0671, 0.158, 0.0587], ["C", "4a", 0.0685, 0.0796, 0.8507], ["C", "4a", 0.066, 0.3507, 0.2595], ["C", "4a", 0.1027, 0.7853, 0.4116], ["C", "4a", 0.1244, 0.548, 0.6897], ["C", "4a", 0.1197, 0.9807, 0.4154], ["C", "4a", 0.1971, 0.9409, 0.8814], ["C", "4a", 0.2433, 0.6871, 0.7208], ["H", "4a", 0.0155, 0.0999, 0.0083], ["H", "4a", 0.1007, 0.0381, 0.0934], ["H", "4a", 0.1594, 0.7903, 0.879], ["H", "4a", 0.1765, 0.4003, 0.6946], ["H", "4a", 0.2183, 0.2378, 0.0505], ["H", "4a", 0.2014, 0.8373, 0.7163], ["N", "4a", 0.0923, 0.8739, 0.2079], ["S", "4a", 0.1786, 0.3039, 0.8654], ["Br", "4a", 0.0879, 0.6307, 0.0365]], "relaxed_in": "r²SCAN+rVV10", "before_relaxation": {"source": "a measured one from the Crystallography Open Database", "space_group": "P2_12_12_1", "cell": {"a": 6.135, "b": 7.112, "c": 19.825}, "sites": [["C", "4a", 0.0528, 0.16, 0.0583], ["C", "4a", 0.0617, 0.0763, 0.8511], ["C", "4a", 0.0664, 0.358, 0.259], ["C", "4a", 0.1162, 0.788, 0.4113], ["C", "4a", 0.1322, 0.5462, 0.6895], ["C", "4a", 0.1332, 0.9801, 0.4157], ["C", "4a", 0.186, 0.9431, 0.8814], ["C", "4a", 0.2429, 0.6841, 0.72], ["H", "4a", 0.0059, 0.1209, 0.0142], ["H", "4a", 0.0713, 0.0515, 0.0865], ["H", "4a", 0.1553, 0.8151, 0.8797], ["H", "4a", 0.1824, 0.4236, 0.6946], ["H", "4a", 0.1888, 0.2259, 0.0546], ["H", "4a", 0.1959, 0.8079, 0.7159], ["N", "4a", 0.0883, 0.8797, 0.2088], ["S", "4a", 0.1701, 0.2987, 0.8648], ["Br", "4a", 0.07, 0.6269, 0.0364]]}}, "values": {"formation_energy_eV_per_atom": 0.088, "energy_above_hull_meV_per_atom": 338, "cohesive_energy_eV_per_atom": 4.91, "band_gap_eV": 2.33, "gap_is_direct": false, "least_direct_gap_eV": 2.34, "density_g_per_cm3": 1.85, "volume_Å3_per_atom": 12.06, "magnetic_order": "none", "covalent_groups_of_non_metals_per_formula_unit": {"C8H6BrNS": 1}, "dimensions_of_bonding": 0, "is_polar": false, "nearest_neighbours_Å": {"C–H": 1.08, "C–N": 1.16, "C–C": 1.35, "C–S": 1.72, "C–Br": 1.89}, "neighbours": {"C1": "3 H (2 at 1.09 and 1 at 1.10 Å) and 1 C at 1.48 Å", "C2 and C4": "2 C at 1.38 to 1.48 Å (126 to 129° apart) and 1 S at 1.72 to 1.73 Å", "C3": "1 N at 1.16 Å and 1 C at 1.40 Å (N–C–C 177°)", "C5, C7 and C8": "1 H at 1.08 to 1.09 Å and 2 C at 1.35 to 1.43 Å (C–C–C 112 to 125°)", "C6": "2 C at 1.38 and 1.41 Å (115° apart) and 1 Br at 1.89 Å", "H1, H2, H3, H4, H5 and H6": "1 C at 1.08 to 1.10 Å", "N": "1 C at 1.16 Å", "S": "2 C at 1.72 and 1.73 Å (93° apart)", "Br": "1 C at 1.89 Å"}, "lowest_mixture_of_other_formulas": [{"formula": "C", "share_of_atoms": 0.441}, {"formula": "NH4Br", "space_group": "P-43m", "share_of_atoms": 0.353, "formation_energy_eV_per_atom": -0.6, "structure_is_from": "the Materials Project"}, {"formula": "CH4", "space_group": "I-43m", "share_of_atoms": 0.147, "formation_energy_eV_per_atom": -0.258, "structure_is_from": "the Materials Project"}, {"formula": "S", "share_of_atoms": 0.059}], "energy_above_that_mixture_meV_per_atom": 338}, "measured": ["Measured at 150 K: a = 6.135 Å, b = 7.112 Å and c = 19.825 Å (El-Hiti et al., Acta Crystallographica E, 2013; COD 2238499). The relaxed volume is 5.2% smaller. In the measured cell, the relaxed fractional coordinates put every atom but H within 0.12 Å of its measured place, and every H within 0.25 Å. A measured place of H is often rough, above all where it was found with X-rays, which hardly see H and put it too near the atom that it is bonded to."], "notes_on_the_results": {"notes": ["DFT reaches this structure both by itself and after a learned potential has taken the relaxation's first steps. No distortion of lower symmetry was looked for, except any that an order of spins or orbitals brings, so the crystal may be unstable against one.", "Its volume ends 5% smaller than in the measured structure from which it began. The calculation leaves out thermal and zero-point expansion.", "The strongest bonds, judged by their lengths, form separate C₈H₆NSBr groups, and the shortest contact between those is H–N at 2.39 Å. Between atoms other than H it is C–N at 3.25 Å.", "No moments survive from a start with parallel spins.", "The band gap is indirect, from the zone-boundary point k = (0, 0.5, 0) to a point near k = (0, 0.2, 0). At their nearest, the two edges' k-points lie 0.27 Å⁻¹ apart. The least direct gap lies at a point near k = (0, 0.34, 0). Here k is in the reciprocal axes of the conventional cell."]}, "run_times": {"relaxation_and_ground_state": ["The learned potential PET-MAD, first guess at the structure, which DFT may not use (68 atoms): 32 s on 4 vCPUs (AMD EPYC).", "r²SCAN+rVV10 single point, 2 runs (68 atoms, 12 k-points, spin-polarised): 20 to 22 s each on 16 vCPUs (AMD EPYC).", "r²SCAN+rVV10 relaxation, 5 runs (68 atoms): from 11 s (12 k-points, 2 steps) to 44 s (12 k-points, 13 steps) on 16 vCPUs (AMD EPYC), summing to 2.3 min.", "r²SCAN+rVV10 single point with band energies, 3 runs (68 atoms, 12 k-points): from 17 s (bands at 6 k-points) to 27 s (bands at 22 k-points) on 16 vCPUs (AMD EPYC), summing to 68 s.", "Together these used 69 vCPU-minutes."]}}